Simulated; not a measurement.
{"formula": "Sr(NO3)2", "space_group": "Pa-3", "property": "relaxed structure and ground state", "method": {"name": "B3LYP", "program": "dft", "in_general": "The crystal is relaxed with density functional theory in a plane-wave PAW code, using B3LYP, a hybrid functional that was fitted to molecules, with a fifth of exact exchange, with spin. DFT starts from a learned potential's guess (PET-MAD or PET-OMat) where that lies near the starting structure, and from the starting structure too where the guess goes far. A few collinear magnetic orders are tried wherever a moment survives, and the relaxation keeps the starting symmetry unless such an order lowers it. All this is at 0 K, for perfectly ordered crystals, without zero-point energy, spin–orbit coupling, a Hubbard U or long-range dispersion forces. Here r²SCAN relaxes each crystal first and searches its magnetic orders. B3LYP then relaxes it again on a coarser k-mesh, and its energy is corrected to the usual mesh by the change that r²SCAN shows between the two. In HSE06, where we tested it, that leaves an error of about 2 meV per atom in an insulator, and up to 20 in a metal. Where both functionals give a crystal no moments and a gap of over 0.15 eV, and r²SCAN shows that the coarser mesh displaces its structure, that is corrected in the same way."}, "values": {"volume_Å3_per_atom": 13.81, "density_g_per_cm3": 2.83, "formation_energy_eV_per_atom": -1.062, "band_gap_eV": 6.12, "least_direct_gap_eV": 6.12, "magnetic_order": "none"}, "structure": {"cell": {"a": 7.923}, "sites": [["Sr", "4a", 0, 0, 0], ["N", "8c", 0.3412, 0.3412, 0.3412], ["O", "24d", 0.0306, 0.7308, 0.7849]], "relaxed_in": "B3LYP", "starting_structure": "a measured one from the Crystallography Open Database", "before_relaxation": {"space_group": "Pa-3", "cell": {"a": 7.781}, "sites": [["Sr", "4a", 0, 0, 0], ["N", "8c", 0.3451, 0.3451, 0.3451], ["O", "24d", 0.0246, 0.7262, 0.785]]}}, "measured": ["Measured at an unlisted temperature: a = 7.781 Å (Nowotny and Heger, Acta Crystallographica C, 1983; COD 9011344). The relaxed volume is 5.6% larger. In the measured cell, the relaxed fractional coordinates put every atom within 0.06 Å of its measured place."], "notes_on_the_results": {"notes": ["Relaxed Sr(NO₃)₂: space group Pa-3, 36 atoms in the primitive cell, 13.81 Å³ per atom, 2.83 g/cm³", "Neighbours: Sr has 12 O (6 at 2.74 and 6 at 2.92 Å) [distorted SrO₁₂ cuboctahedron]. N has 3 O at 1.25 Å. O has 1 N at 1.25 Å and 2 Sr at 2.74 and 2.92 Å. The shortest Sr–N distance is 3.24 Å.", "Formation energy: −1.062 eV per atom, from fcc Sr (space group Fm-3m), N₂ molecules and O₂ molecules.", "Magnetism: no moments.", "r²SCAN had relaxed the crystal to 13.02 Å³ per atom.", "Band gap (B3LYP): 6.12 eV, direct, at Γ. The nitrate ion also absorbs light near 4.1 eV, by an excitation within the ion, which a band gap leaves out (in water at 303 nm: Holliman et al., 2017, Sci. Rep. 7, 11105). On this structure r²SCAN's gap is 4.41 eV, and direct."]}, "run_times": {"this_calculation": ["The learned potential PET-MAD, first guess at the structure, which DFT may not use (36 atoms): 12 s on 4 vCPUs (Intel Xeon).", "r²SCAN single point, 2 runs (36 atoms): 5 s (2×2×2 k-mesh) and 24 s (3×3×3 k-mesh, spin-polarised) on 4 vCPUs (AMD EPYC).", "r²SCAN single point, 2 runs (36 atoms, 5×5×5 k-mesh): 4 to 7 s each on 16 vCPUs (AMD EPYC).", "r²SCAN relaxation (36 atoms, 3×3×3 k-mesh, 6 steps): 35 s on 4 vCPUs (Intel Xeon 6975P-C).", "B3LYP relaxation (36 atoms, 2×2×2 k-mesh, 8 steps): 3.5 min on 16 vCPUs (AMD EPYC).", "r²SCAN single point with band energies (36 atoms, 3×3×3 k-mesh, bands at 22 k-points): 10 s on 16 vCPUs (AMD EPYC).", "r²SCAN single point with band energies (36 atoms, 3×3×3 k-mesh, bands at 2 k-points): 8 s on 4 vCPUs (AMD EPYC).", "B3LYP single point (36 atoms, 3×3×3 k-mesh): 47 s on 16 vCPUs (AMD EPYC).", "Together these used 79 vCPU-minutes."]}}